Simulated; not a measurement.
{"formula": "BiVO4", "space_group": "I4_1/amd", "property": "relaxed structure and ground state", "method": {"name": "AM05", "program": "VASP 6.6.1", "in_general": "The crystal is relaxed with density functional theory in VASP, a plane-wave PAW code, using AM05, a GGA functional, with spin. DFT starts from a learned potential's guess (PET-MAD or PET-OMat) where that lies near the starting structure, and from the starting structure too where the guess goes far. A few collinear magnetic orders are tried wherever a moment survives, and the relaxation keeps the starting symmetry unless such an order lowers it. All this is at 0 K, for perfectly ordered crystals, without zero-point energy, spin–orbit coupling, a Hubbard U or long-range dispersion forces. VASP gives the energies, forces and stresses, and our own optimiser moves the atoms and the cell, with the stress corrected for the finite cutoff.", "caveats": ["Spin–orbit coupling, which is left out, may narrow this gap. In our tests on 266 insulators with bismuth, pooled over methods from PBE and r²SCAN to hybrids and G₀W₀, it took 0.45 eV off the gap in the median, and up to 1.7."]}, "structure": {"origin_choice": 2, "cell": {"a": 7.33, "c": 6.405}, "sites": [["Bi", "4a", 0, 0.75, 0.125], ["V", "4b", 0, 0.25, 0.375], ["O", "16h", 0, 0.0695, 0.2051]], "relaxed_in": "AM05", "starting_structure": "a measured one from the Crystallography Open Database", "before_relaxation": {"space_group": "I4_1/amd", "origin_choice": 2, "cell": {"a": 7.303, "c": 6.584}, "sites": [["Bi", "4a", 0, 0.75, 0.125], ["V", "4b", 0, 0.25, 0.375], ["O", "16h", 0, 0.072, 0.208]]}}, "values": {"volume_Å3_per_atom": 14.34, "density_g_per_cm3": 6.25, "band_gap_eV": 2.61, "least_direct_gap_eV": 2.61, "magnetic_order": "none"}, "measured": ["Measured at an unlisted temperature: a = 7.303 Å and c = 6.584 Å (Neues Jahrbuch für Mineralogie, Monatshefte, page 151, 1981; COD 9011741). The relaxed volume is 2.0% smaller. In the measured cell, the relaxed fractional coordinates put every atom within 0.03 Å of its measured place."], "notes_on_the_results": {"notes": ["Relaxed BiVO₄: space group I4_1/amd, 12 atoms in the primitive cell, 14.34 Å³ per atom, 6.25 g/cm³", "Neighbours: Bi has 8 O (4 at 2.40 and 4 at 2.49 Å) [distorted BiO₈ triangular dodecahedron]. V has 4 O at 1.71 Å [VO₄ tetrahedron, angles 101 to 114°]. O has 1 V at 1.71 Å and 2 Bi at 2.40 and 2.49 Å. The shortest Bi–V distance is 3.20 Å, Bi–Bi 4.00 Å and V–V 4.00 Å.", "Elemental O couldn't be calculated in AM05, so there is no formation energy.", "Magnetism: no moments survive from a start with parallel spins.", "Band gap (AM05): 2.61 eV, direct, at a point near k = (0.02, 0, 0.66). The conduction bands are as low at a point near k = (0.09, 0.09, 0.63), to within 0.01 eV. Spin–orbit coupling, which is left out, may narrow this gap. In our tests on 266 insulators with bismuth, pooled over methods from PBE and r²SCAN to hybrids and G₀W₀, it took 0.45 eV off the gap in the median, and up to 1.7. Here k is in the reciprocal axes of the conventional cell."]}, "run_times": {"this_calculation": ["VASP, AM05 single point, 2 runs (12 atoms): 37 s (3×3×3 k-mesh, spin-polarised, light settings) and 67 s (5×5×5 k-mesh) on 16 vCPUs (AMD EPYC).", "The learned potential PET-OMat, finite-difference Hessian to precondition DFT's relaxation (12 atoms): 8 s on 4 vCPUs (Intel Xeon).", "VASP, AM05 relaxation (12 atoms, 3×3×3 k-mesh, 4 steps): 2.3 min on 16 vCPUs (AMD EPYC).", "VASP, AM05 single point with band energies (12 atoms, 4×4×4 k-mesh, bands at 195 k-points): 3.8 min on 16 vCPUs (AMD EPYC).", "Together these used 2.1 vCPU-hours."]}}